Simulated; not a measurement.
{"formula": "AcOBr", "space_group": "P4/nmm", "property": "elastic stiffness", "method": {"name": "r²SCAN, from the stresses under strains of about 1% with the atoms relaxed, at 0 K", "program": "dft", "known_error": "In our tests of r²SCAN on semiconductors and insulators without moments, the bulk modulus was typically 6% from the measured one (167 crystals), and the shear modulus 4%, mostly too high (57)."}, "notes": ["The constants are the independent ones, in Voigt's notation, with x along a and y in the plane of a and b.", "The first three moduli are a polycrystal's, as Hill's means of Reuss's and Voigt's bounds, and they give the sound speeds and the Debye temperature. The hydrostatic bulk modulus is a single crystal's, in the limit of zero pressure. The minimum conductivity is Cahill's estimate of what vibrations alone would carry in the same solid fully disordered, at high temperature, and isn't the crystal's.", "An elastically stable crystal can still have unstable vibrations.", "The values leave out spin–orbit coupling.", "The remaining notes are on the crystal's structure and ground state.", "The gap in r²SCAN is typically 20 to 30% too narrow, by our tests.", "With spin–orbit coupling a gap in r²SCAN is usually too narrow, so it needn't be nearer the real one than the gap without."], "structure": {"origin_choice": 2, "cell": {"a": 4.307, "c": 7.602}, "sites": [["Ac", "2c", 0.25, 0.25, 0.1642], ["O", "2a", 0.75, 0.25, 0], ["Br", "2c", 0.25, 0.25, 0.6363]], "relaxed_in": "r²SCAN", "starting_structure": "a measured one from the Crystallography Open Database"}, "values": {"bulk_modulus_GPa": 54.7, "shear_modulus_GPa": 31.2, "young_modulus_GPa": 78.6, "poisson_ratio": 0.26, "elastically_stable": true, "elastic_constants_GPa": {"C11": 121, "C12": 43.2, "C13": 40.3, "C33": 51.8, "C44": 31.0, "C66": 52.2}, "density_g_per_cm3": 7.61, "hydrostatic_bulk_modulus_GPa": 49.3, "bulk_modulus_bounds_GPa": [49.3, 60.2], "shear_modulus_bounds_GPa": [28.1, 34.2], "universal_anisotropy_index": 1.3, "bulk_over_shear_modulus": 1.76, "young_moduli_along_x_y_z_GPa": [88.3, 88.3, 32.0], "linear_compressibilities_along_x_y_z_per_TPa": [2.18, 2.18, 15.9], "longitudinal_sound_speed_km_per_s": 3.56, "transverse_sound_speed_km_per_s": 2.02, "mean_sound_speed_km_per_s": 2.25, "debye_temperature_K": 234, "minimum_lattice_thermal_conductivity_W_per_m_K": 0.52}, "measured": ["Measured: density 7.9 g/cm³ (tetragonal, 298 K).", "Measured: density 7.89 g/cm³ (PbFCl type, X-ray density from lattice constants, X-ray diffraction)."], "ground_state": {"method": "r²SCAN", "program": "dft", "energy_above_hull_meV_per_atom": 0, "magnetic_order": "none"}, "run_times": {"this_property": ["r²SCAN relaxation in a fixed cell for the elastic constants, 5 runs (6 atoms, 128 k-points): from 9 s (1 step) to 53 s (5 steps) on 4 vCPUs (AMD EPYC), summing to 2.9 min."]}}